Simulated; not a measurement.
{"formula": "AlRhF6", "space_group": "R-3", "property": "lattice thermal conductivity", "of": {"temperature_K": 600}, "method": {"name": "the phonons' Boltzmann equation with three-phonon, four-phonon and isotope scattering, and wave-like tunnelling between branches, on forces from r²SCAN", "program": "The DFT code, phono3py 4.13 and FourPhonon 1.3, with our own scripts for the force constants", "known_error": "In our test of r²SCAN near 300 K on 44 crystals that are bonded in three dimensions, it lay typically 13% above single crystals' measured values and 50% above polycrystals', and one in ten was off by a factor of 2."}, "notes": ["The crystal is taken as perfectly ordered, and any mixing of its elements on one kind of site, as in a solid solution, would usually lower the conductivity, and greatly if their masses differ widely.", "The conductivity is a mean over directions, for the perfect lattice as it is at 0 K, whether or not that survives to this temperature.", "The force constants were fitted to the forces in 170 randomly displaced supercells, with Born charges found by perturbation theory with r²SCAN.", "The strongest bonds set the cubic forces' share, which says little of a loosely held atom.", "The carriers' medians are weighted by the heat that each mode carries, and that of the free path needn't be the product of the other two. These medians follow whichever modes still carry the heat, so more scattering can raise them.", "Branches are counted from the lowest at each wavevector.", "The phonons' mesh has 1,089 wavevectors, and a listed mode's share of the heat is that of all its equivalent wavevectors together. The modes nearest Γ also stand for the longer waves that the mesh misses, so their shares, and those of the lowest frequencies, depend on the mesh.", "Tunnelling between branches is in the conductivity, and is left out of the shares of the heat and of the medians.", "Wavevectors q are in the reciprocal axes of the conventional cell.", "The remaining notes are on the crystal's structure and ground state.", "In our tests on compounds of Rh, Ir, Pd, Pt or Au with oxygen or a halogen, the gap in r²SCAN was typically 30 to 50% narrower than HSE06's, which may itself be too wide."], "structure": {"cell": {"a": 4.847, "c": 13.091}, "sites": [["Al", "3a", 0, 0, 0], ["Rh", "3b", 0, 0, 0.5], ["F", "18f", 0.0182, 0.3725, 0.7459]], "relaxed_in": "r²SCAN", "starting_structure": "a calculated one from the Alexandria database"}, "values": {"conductivity_W_per_m_K": 9.0, "conductivity_by_axis_W_per_m_K": {"a": 7.8, "b": 7.8, "c": 11}, "isotopically_pure_conductivity_W_per_m_K": 9.0, "conductivity_in_100_nm_grains_W_per_m_K": 6.9, "conductivity_by_axis_within_one_100_nm_grain_W_per_m_K": {"a": 6.1, "b": 6.1, "c": 8.6}, "frequency_below_which_heat_is_carried_in_100_nm_grains_cm-1": {"50%": 97, "90%": 304}, "percent_of_heat_by_the_lowest_three_branches_in_100_nm_grains": 77, "lattice_thermal_diffusivity_mm2_per_s": 2.6, "isochoric_heat_capacity_MJ_per_m3_K": 3.47, "heat_carriers": {"median_free_path_nm": 19, "median_speed_km_per_s": 3.8, "median_lifetime_ps": 4.7, "percent_of_heat_capacity_that_carries_half_the_heat": 1.7}, "frequency_below_which_heat_is_carried_cm-1": {"50%": 84, "90%": 254}, "percent_of_heat_by_frequency_cm-1": {"0 to 50": 27, "50 to 100": 35, "100 to 150": 19, "150 to 200": 4, "200 to 250": 5, "250 to 300": 3, "300 to 350": 2, "350 to 400": 1, "400 to 450": 1, "over 450": 5}, "percent_of_heat_by_branch": {"1": 37, "2": 29, "3": 16, "4": 1, "5": 1, "6": 2, "7 to 24": 13}, "modes_that_carry_the_most_heat": [{"branch": 2, "at": "q = (1/11, 0, 0)", "equivalent_wavevectors": 6, "frequency_cm-1": 28, "speed_km_per_s": 5.7, "lifetime_ps": 28, "percent_of_heat": 4.6}, {"branch": 1, "at": "q = (1/11, 0, 0)", "equivalent_wavevectors": 6, "frequency_cm-1": 22, "speed_km_per_s": 4.7, "lifetime_ps": 40, "percent_of_heat": 4.3}, {"branch": 2, "at": "q = (0, 1/11, 1/3)", "equivalent_wavevectors": 6, "frequency_cm-1": 36, "speed_km_per_s": 4.7, "lifetime_ps": 25, "percent_of_heat": 2.8}, {"branch": 3, "at": "q = (1/11, 0, 0)", "equivalent_wavevectors": 6, "frequency_cm-1": 39, "speed_km_per_s": 6.4, "lifetime_ps": 12, "percent_of_heat": 2.5}, {"branch": 1, "at": "q = (0, 1/11, 1/3)", "equivalent_wavevectors": 6, "frequency_cm-1": 30, "speed_km_per_s": 3.3, "lifetime_ps": 30, "percent_of_heat": 1.7}, {"branch": 1, "at": "q = (1/11, 0, 1/3)", "equivalent_wavevectors": 6, "frequency_cm-1": 28, "speed_km_per_s": 2.6, "lifetime_ps": 43, "percent_of_heat": 1.5}, {"branch": 1, "at": "q = (1/11, 1/11, 0)", "equivalent_wavevectors": 6, "frequency_cm-1": 32, "speed_km_per_s": 3.1, "lifetime_ps": 32, "percent_of_heat": 1.3}, {"branch": 3, "at": "q = (0, 0, 1/3)", "equivalent_wavevectors": 2, "frequency_cm-1": 47, "speed_km_per_s": 5.5, "lifetime_ps": 17, "percent_of_heat": 1.2}], "heat_capacity_weighted_anharmonic_linewidth_percent_of_frequency": 2.8, "cubic_forces_at_classical_thermal_displacements_percent_of_harmonic": 22, "four_phonon_percent_of_heat_carrying_phonons_scattering": 10, "tunnelling_percent_of_conductivity": 6}, "ground_state": {"method": "r²SCAN", "program": "dft", "energy_above_hull_meV_per_atom": 40, "magnetic_order": "none"}, "notes_on_the_results": {"notes": ["The conductivity would be 11% higher without four-phonon scattering, and 1% lower in the relaxation-time approximation.", "Our own correction for the longest sound waves, which phono3py's mesh samples poorly, gives 9% of the conductivity.", "The grains' walls are taken to scatter every phonon. The conductivity in grains includes 0.55 W/(m K) of tunnelling, which was calculated again with the walls' scattering added to the modes' widths. The values by axis within one grain include tunnelling.", "Tunnelling isn't calculated again for the mean values without four-phonon scattering and with one isotope of each element, but is held at 0.56 W/(m K).", "By the fitted force constants, the lowest optical mode at Γ is 170 cm⁻¹, with 100% of its kinetic energy on F; and the lowest mode of the waves that double the cell, at q = (0, 1/2, 1), is 107 cm⁻¹, with 52% of its kinetic energy on Rh, 38% on F and 10% on Al. A mode can be low because its atoms are heavy, so these shares needn't show which atom is held most loosely.", "A separate calculation of its harmonic spectrum, by frozen waves, found no imaginary mode at its own wavevectors."]}, "run_times": {"this_property": ["Drawing of randomly displaced supercells: 1 s on 4 vCPUs (AMD EPYC).", "r²SCAN single point, 174 runs: from 4 s (24 atoms, 12 k-points) to 23 s (40 atoms, 12 k-points) on 4 vCPUs (AMD EPYC), summing to 34 min.", "r²SCAN DFPT permittivity and Born charges with their ground state (8 atoms, 196 k-points, further k-points of its own for the field's response): 10 s on 16 vCPUs (AMD EPYC).", "phono3py and FourPhonon, phonon Boltzmann transport with three-phonon scattering and randomly sampled four-phonon processes, after a fit of force constants to given forces (8 atoms, 1,089 three-phonon q-points): 4.0 min on 16 vCPUs (AMD EPYC).", "Together these used 3.4 vCPU-hours."]}}